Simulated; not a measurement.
{"formula": "Zr3In", "space_group": "Pm-3m", "property": "Raman spectrum", "method": {"name": "harmonic modes at Γ, from force constants by perturbation theory in r²SCAN", "program": "The DFT code, with our own scripts for the modes and their symmetries", "known_error": "In our tests on 8 metals, half of 23 measured Raman lines were met within 2.1%, but three were 13 to 15% off."}, "notes": ["The k-points can move a metal's low modes far: in our tests a denser mesh raised one by half in one metal, and made a large imaginary one real in another."], "caution": "The crystal's structure or ground state is in some doubt; see the notes after the results.", "structure": {"cell": {"a": 4.465}, "sites": [["Zr", "3c", 0, 0.5, 0.5], ["In", "1a", 0, 0, 0]], "relaxed_in": "r²SCAN", "starting_structure": "a measured one from the Crystallography Open Database"}, "values": {"lines_allowed_by_symmetry": 0, "strongest_line_cm-1": null, "strongest_line_percent_of_area": null, "strongest_line_efficiency_1e-9_per_cm_per_sr": 0, "total_efficiency_1e-9_per_cm_per_sr": 0, "lines": [], "optical_modes_by_where_symmetry_allows_them": {"infrared": "2T1u", "neither Raman nor infrared": "T2u"}}, "ground_state": {"method": "r²SCAN", "program": "dft", "energy_above_hull_meV_per_atom": 0, "magnetic_order": "none"}, "notes_on_the_results": {"notes": ["There is no first-order Raman line. Weaker scattering by pairs of phonons isn't calculated.", "A separate calculation of its harmonic spectrum, by frozen waves, found no imaginary mode at its own wavevectors.", "The remaining notes are on the crystal's structure and ground state.", "Only estimates put some other structures of this formula higher, so one may still be lower. They rest partly on a stored DFT result in the DFT code's r²SCAN+rVV10, shifted by a fit to the scale of the DFT code's r²SCAN, and partly on a structure that a learned potential relaxed, and DFT didn't."]}, "run_times": {"this_property": ["r²SCAN DFPT Γ-point phonons with their ground state (4 atoms, 2,916 k-points): 2.4 min on 16 vCPUs (Intel Xeon)."]}}